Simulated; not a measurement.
{"material": "amorphous SiO₂/largely crystalline HfO₂ with an oxide layer of 50% Ba and 50% Yb", "family": "dipole layers between amorphous silica and largely crystalline hafnia", "design": {"dopant": "Ba", "codopant": "Yb", "share": 50}, "added_cations_1e14_per_cm2": {"Ba": 3.63, "Yb": 3.63}, "method": "Learned potentials made this structure. NEP89 quenched the two films, and PET-MAD relaxed them, and then, with every mass set to 25 u, melted the middle of the stack at 5000 K, held it at 3200 K for 4.5 ps, cooled it to 1400 K in 9 ps and then to 100 K, and relaxed it. r²SCAN in VASP at 420 eV (PAW, Γ point, dipole correction) then relaxed it for up to 12 steps, towards 0.12 eV/Å. Atoms tagged 0 stayed where the potentials put them, and those tagged 2 moved as one body. A threshold shift is the vacuum step of a blank, which is the same stack with a layer of HfO₂, less this stack's. The learned potential is poor for open 4f shells, so it melted Lu in place of Yb, and only the DFT relaxation tells the two apart. There Yb is trivalent, with its 4f electrons held in the core, so their levels are left out of the gap. Our DFT code has no PAW file of Eu, Gd or Yb with 4f in the core, so VASP calculated these cells. The undoped ones are our DFT code's.", "check_against_measurements": "This method missed its check: for six elements, differences between mean shifts were 0.32 V off, where 0.25 was allowed and predicting no change gives 0.44. That supports a large change's direction, and not its size. The other quantities are unchecked. No measured shift was compared for Ba. No measured shift was compared for Yb.", "limits": "There is no silicon channel, gate metal or fixed charge, and the layer was put at the interface by hand. The potentials have no explicit long-range electrostatics. PET-MAD's energies favour large dipoles more than r²SCAN's do, so it probably exaggerates differences between layers. The slab's free faces can set its gap. The melt's height is fixed by an assumed volume for each oxide, which the added thickness mostly repeats.", "note": "This is one small glass. Its step scatters from glass to glass by 0.6 to 1.2 V, depending on the layer, so only the mean of many is a prediction. A state's shares are of its weight inside VASP's PAW spheres, and another division would give other shares.", "zero_of_the_shifts": "The blank only adds HfO₂ to HfO₂, which should shift nothing, yet its vacuum step lies 0.26 ± 0.05 V from that of the stack with no layer, for an unknown cause. So the zero of these shifts is unsure by about that much, and those from the blank were mostly more negative than the measured ones.", "threshold_shift_of_all_cells_V": {"mean": -0.922, "standard_error": 0.08, "cells": 127, "mean_from_the_stack_with_no_layer": -0.654}, "r2SCAN": {"vacuum_step_hafnia_less_silica_eV": -0.436, "slab_gap_eV": 3.798, "highest_filled_state_shares": {"Si": 0.0, "O": 0.86, "Hf": 0.05, "Yb": 0.08, "Ba": 0.01}, "lowest_empty_state_shares": {"Si": 0.01, "O": 0.19, "Hf": 0.63, "Yb": 0.11, "Ba": 0.06}, "threshold_shift_V": -1.072, "largest_force_left_eV_per_angstrom": 0.248, "dopants": {"Ba": {"effective_coordination_number": 5.2, "oxygen_bond_angstrom": 2.679, "share_of_its_oxygens_on_Si": 0.33, "share_of_its_oxygens_on_Hf": 0.56}, "Yb": {"effective_coordination_number": 4.76, "oxygen_bond_angstrom": 2.156, "share_of_its_oxygens_on_Si": 0.2, "share_of_its_oxygens_on_Hf": 0.67}}, "Si_O_Si_bridges": 45, "oxygens_on_one_Si": 6, "O_O_bonds": 0}, "structure_from_the_learned_potentials": {"cell_angstrom": [10.5, 10.5, 30.0], "elements": "Si O O O O O O Si O Si O O Si O Si Si O O O O O O O Si O Si Si Si O Si O O Si O Si O O O Si Si O O O O O O Si Si O O O O O O Si Si O O O O O Si Si O O O O Si O Si O Si O Hf Hf O Hf Hf Hf O O Hf Hf O O Hf Hf O Hf O O O O O O O Hf O Hf Hf O O O Hf O O O O O O Hf O O Hf O O O Hf O O O Hf O O O Hf O Hf O O O O O O O Hf Hf O Hf Hf O O O O Yb O Yb O O Ba Yb O Yb O O Ba O O Ba Ba O O", "tags": "000101010101000101100110101010011100000101101001111000110010110010111110122221212221221211212122211112212211221111111222222112211121212112212111111111111111111111", "positions_angstrom": [[4.192, 7.309, 6.561], [10.113, 2.678, 7.237], [5.676, 0.878, 5.439], [4.452, 4.31, 12.028], [7.445, 2.252, 6.945], [3.79, 6.8, 12.83], [2.158, 2.069, 6.716], [7.139, 9.279, 10.377], [2.629, 6.923, 6.334], [9.923, 3.561, 14.922], [1.363, 6.406, 8.662], [9.268, 6.136, 12.6], [7.486, 5.762, 8.896], [6.693, 7.176, 8.782], [5.198, 10.013, 6.258], [9.523, 1.58, 10.534], [8.448, 8.192, 6.695], [7.841, 5.569, 10.46], [9.984, 7.255, 10.362], [10.499, 6.681, 6.294], [5.989, 3.708, 5.571], [2.612, 2.524, 11.259], [2.04, 7.445, 10.984], [3.377, 1.341, 7.511], [9.601, 2.053, 14.265], [1.363, 6.176, 7.034], [8.88, 1.901, 12.807], [5.959, 2.256, 6.321], [5.881, 10.36, 13.783], [1.162, 3.162, 7.397], [6.44, 9.789, 7.279], [0.756, 5.154, 11.071], [0.936, 6.555, 10.191], [9.275, 2.901, 11.528], [8.837, 1.728, 7.542], [5.156, 6.067, 6.202], [8.263, 9.516, 9.098], [6.666, 4.734, 7.941], [5.213, 7.354, 9.399], [0.241, 5.332, 12.603], [4.788, 8.552, 5.655], [3.154, 2.834, 13.756], [4.838, 6.234, 10.465], [4.737, 2.256, 7.421], [6.837, 0.147, 11.192], [1.644, 3.34, 8.953], [6.424, 5.077, 6.347], [6.214, 0.809, 12.556], [9.298, 0.583, 11.88], [0.311, 4.13, 13.636], [0.366, 3.63, 16.26], [8.926, 6.031, 8.212], [8.643, 1.626, 9.149], [3.774, 10.405, 6.927], [3.805, 2.874, 12.292], [8.668, 6.782, 11.198], [4.245, 7.67, 8.159], [7.83, 5.786, 5.847], [5.588, 8.786, 10.123], [1.404, 4.589, 6.711], [2.007, 8.806, 13.357], [2.326, 7.459, 12.601], [8.938, 6.659, 6.702], [8.978, 0.225, 6.93], [8.602, 4.434, 15.055], [2.813, 1.052, 9.009], [1.224, 6.431, 13.294], [1.936, 2.062, 9.899], [0.548, 1.296, 10.144], [4.91, 5.865, 12.075], [7.833, 8.154, 11.38], [8.029, 9.513, 7.487], [9.371, 1.454, 18.495], [9.52, 1.518, 24.134], [4.272, 9.351, 23.033], [0.774, 7.912, 24.558], [6.021, 1.516, 24.135], [0.82, 5.491, 17.553], [9.52, 6.767, 24.133], [4.416, 9.698, 20.907], [2.522, 8.234, 22.741], [7.77, 9.354, 23.036], [2.522, 6.764, 24.13], [4.257, 4.156, 21.031], [0.768, 5.471, 24.5], [0.771, 4.1, 23.032], [9.494, 5.31, 20.476], [7.766, 5.474, 24.507], [2.408, 0.028, 20.49], [0.678, 9.277, 20.804], [7.772, 2.666, 24.56], [7.119, 5.058, 18.332], [6.022, 2.986, 22.745], [3.536, 1.482, 19.759], [7.772, 7.915, 24.561], [4.271, 7.912, 24.559], [7.77, 4.104, 23.034], [5.935, 3.039, 19.524], [9.292, 0.158, 20.221], [5.628, 1.21, 20.381], [1.712, 1.239, 17.293], [2.521, 2.984, 22.74], [4.269, 2.663, 24.559], [6.028, 8.275, 20.328], [7.766, 0.224, 24.509], [9.509, 0.264, 22.549], [2.206, 5.678, 16.228], [5.573, 0.419, 18.637], [0.774, 2.662, 24.558], [2.517, 0.26, 22.548], [2.81, 5.204, 20.14], [7.859, 4.18, 20.853], [4.638, 6.815, 20.466], [3.63, 0.721, 17.714], [0.819, 4.61, 20.927], [7.685, 9.434, 20.928], [4.216, 9.911, 16.401], [0.772, 9.35, 23.032], [9.52, 8.238, 22.745], [6.016, 0.263, 22.549], [0.768, 0.221, 24.502], [4.271, 4.101, 23.032], [2.518, 5.51, 22.547], [7.38, 6.728, 20.322], [1.935, 6.674, 18.981], [6.022, 6.764, 24.134], [6.015, 5.513, 22.547], [5.934, 5.152, 20.199], [1.906, 4.061, 18.605], [4.05, 2.398, 16.658], [4.272, 0.221, 24.504], [9.748, 4.064, 18.769], [6.022, 8.237, 22.745], [0.769, 1.28, 20.175], [9.509, 5.514, 22.548], [7.973, 2.928, 18.878], [0.681, 2.371, 18.468], [9.521, 2.988, 22.745], [2.521, 1.514, 24.132], [0.654, 8.362, 18.801], [4.271, 5.47, 24.503], [9.391, 9.305, 18.705], [6.251, 8.266, 18.372], [2.403, 9.519, 18.713], [3.145, 3.961, 15.5], [7.699, 1.445, 20.356], [5.511, 3.764, 17.416], [7.779, 7.279, 15.894], [9.885, 6.658, 19.09], [3.362, 0.186, 14.177], [6.947, 5.662, 14.798], [7.295, 1.936, 13.068], [7.95, 7.08, 18.044], [6.279, 6.039, 12.855], [0.386, 7.522, 16.953], [6.853, 10.472, 16.419], [7.19, 2.479, 17.151], [5.098, 4.928, 15.64], [3.972, 7.4, 17.274], [10.104, 8.093, 14.664], [4.381, 5.111, 18.692], [4.86, 1.643, 12.138]]}, "structure_after_r2SCAN": {"cell_angstrom": [10.5, 10.5, 30.0], "elements": "Si O O O O O O Si O Si O O Si O Si Si O O O O O O O Si O Si Si Si O Si O O Si O Si O O O Si Si O O O O O O Si Si O O O O O O Si Si O O O O O Si Si O O O O Si O Si O Si O Hf Hf O Hf Hf Hf O O Hf Hf O O Hf Hf O Hf O O O O O O O Hf O Hf Hf O O O Hf O O O O O O Hf O O Hf O O O Hf O O O Hf O O O Hf O Hf O O O O O O O Hf Hf O Hf Hf O O O O Yb O Yb O O Ba Yb O Yb O O Ba O O Ba Ba O O", "tags": "000101010101000101100110101010011100000101101001111000110010110010111110122221212221221211212122211112212211221111111222222112211121212112212111111111111111111111", "positions_angstrom": [[4.192, 7.309, 6.561], [10.113, 2.678, 7.237], [5.676, 0.878, 5.439], [4.334, 4.355, 12.059], [7.445, 2.252, 6.945], [3.765, 6.884, 12.796], [2.158, 2.069, 6.716], [7.133, 9.289, 10.371], [2.629, 6.923, 6.334], [9.864, 3.479, 14.853], [1.363, 6.406, 8.662], [9.24, 6.138, 12.605], [7.486, 5.762, 8.896], [6.693, 7.176, 8.782], [5.198, 10.013, 6.258], [9.529, 1.55, 10.515], [8.448, 8.192, 6.695], [7.828, 5.565, 10.457], [9.949, 7.252, 10.354], [10.499, 6.681, 6.294], [5.989, 3.708, 5.571], [2.596, 2.526, 11.235], [2.002, 7.442, 10.971], [3.377, 1.341, 7.511], [9.609, 1.969, 14.197], [1.363, 6.176, 7.034], [8.861, 1.864, 12.761], [5.959, 2.256, 6.321], [5.886, 10.311, 13.673], [1.162, 3.162, 7.397], [6.44, 9.789, 7.279], [0.712, 5.148, 11.055], [0.901, 6.551, 10.185], [9.281, 2.872, 11.5], [8.837, 1.728, 7.542], [5.156, 6.067, 6.202], [8.263, 9.516, 9.098], [6.666, 4.734, 7.941], [5.213, 7.354, 9.399], [0.209, 5.32, 12.594], [4.788, 8.552, 5.655], [3.072, 2.757, 13.726], [4.799, 6.222, 10.434], [4.737, 2.256, 7.421], [6.816, 0.189, 11.118], [1.644, 3.34, 8.953], [6.424, 5.077, 6.347], [6.198, 0.826, 12.494], [9.276, 0.543, 11.834], [0.257, 4.097, 13.599], [0.293, 3.51, 16.18], [8.926, 6.031, 8.212], [8.643, 1.626, 9.149], [3.774, 10.405, 6.927], [3.76, 2.885, 12.29], [8.638, 6.786, 11.208], [4.245, 7.67, 8.159], [7.83, 5.786, 5.847], [5.581, 8.78, 10.128], [1.404, 4.589, 6.711], [1.886, 8.808, 13.332], [2.266, 7.469, 12.589], [8.938, 6.659, 6.702], [8.978, 0.225, 6.93], [8.524, 4.322, 14.971], [2.813, 1.052, 9.009], [1.21, 6.4, 13.279], [1.922, 2.054, 9.892], [0.548, 1.262, 10.118], [4.843, 5.892, 12.053], [7.815, 8.167, 11.377], [8.029, 9.513, 7.487], [9.346, 1.158, 18.39], [9.422, 1.231, 23.936], [4.174, 9.064, 22.835], [0.676, 7.625, 24.359], [5.923, 1.229, 23.936], [0.748, 5.268, 17.42], [9.422, 6.48, 23.935], [4.312, 9.388, 20.722], [2.424, 7.948, 22.542], [7.672, 9.067, 22.838], [2.424, 6.477, 23.932], [4.183, 3.867, 20.841], [0.67, 5.185, 24.301], [0.673, 3.814, 22.833], [9.405, 5.008, 20.302], [7.668, 5.187, 24.308], [2.334, -0.258, 20.316], [0.591, 8.998, 20.63], [7.674, 2.379, 24.362], [7.107, 4.805, 18.176], [5.924, 2.7, 22.546], [3.454, 1.209, 19.619], [7.674, 7.628, 24.362], [4.173, 7.626, 24.361], [7.672, 3.817, 22.836], [5.88, 2.76, 19.328], [9.202, -0.143, 20.065], [5.549, 0.964, 20.212], [1.659, 1.081, 17.163], [2.423, 2.697, 22.541], [4.171, 2.376, 24.36], [5.932, 7.973, 20.196], [7.668, -0.062, 24.31], [9.411, -0.022, 22.351], [2.146, 5.512, 16.133], [5.481, 0.165, 18.482], [0.676, 2.376, 24.36], [2.419, -0.027, 22.35], [2.765, 4.938, 19.946], [7.763, 3.886, 20.683], [4.55, 6.512, 20.276], [3.561, 0.503, 17.573], [0.735, 4.325, 20.742], [7.593, 9.141, 20.749], [4.119, 9.685, 16.258], [0.674, 9.064, 22.834], [9.422, 7.952, 22.547], [5.918, -0.023, 22.35], [0.67, -0.065, 24.303], [4.173, 3.815, 22.833], [2.42, 5.223, 22.349], [7.289, 6.451, 20.167], [1.879, 6.44, 18.853], [5.924, 6.477, 23.935], [5.917, 5.226, 22.349], [5.866, 4.859, 20.02], [1.852, 3.825, 18.421], [4.075, 2.134, 16.513], [4.174, -0.066, 24.306], [9.68, 3.75, 18.654], [5.924, 7.95, 22.547], [0.711, 1.003, 20.068], [9.411, 5.227, 22.35], [7.934, 2.616, 18.739], [0.63, 2.134, 18.415], [9.423, 2.701, 22.547], [2.423, 1.228, 23.933], [0.592, 8.082, 18.684], [4.173, 5.184, 24.305], [9.284, 8.976, 18.572], [6.174, 8.016, 18.25], [2.292, 9.278, 18.525], [3.074, 3.762, 15.525], [7.616, 1.14, 20.192], [5.562, 3.519, 17.226], [7.68, 7.205, 15.812], [9.842, 6.364, 18.953], [3.368, 0.132, 14.079], [6.874, 5.571, 14.719], [7.282, 1.94, 13.016], [7.916, 6.892, 17.941], [6.24, 6.055, 12.78], [0.291, 7.285, 16.833], [6.768, 10.145, 16.323], [7.191, 2.177, 17.006], [5.041, 4.74, 15.518], [3.91, 7.172, 17.148], [10.045, 8.105, 14.645], [4.33, 4.815, 18.492], [4.863, 1.701, 12.106]]}, "run_times": ["melt and quench of 2 cells with the learned potential PET-MAD, 64 runs (162 atoms): 2,030 to 5,521 s each on 4 vCPUs (AMD EPYC, Intel Xeon).", "r²SCAN relaxation in VASP, 128 runs (162 atoms): 865 to 6,816 s each on 16 vCPUs (AMD EPYC, Intel Xeon).", "HSE06 single point in VASP, 4 runs (162 atoms): 1,138 to 2,024 s each on 16 vCPUs (AMD EPYC, Intel Xeon)."]}